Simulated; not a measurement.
{"formula": "Cu5F8", "space_group": "C2/m", "property": "magnetic ground state among collinear orders", "method": {"name": "r²SCAN", "program": "dft", "known_error": "On oxides and halides that come out as metals without a U in our tests, it told rightly whether a magnet has a net moment or is an antiferromagnet in 25 of 44, and gave moments to 32 of 38 that have no magnetic order. Its competing phases and elements may have used any of our builds. Put on one zero, their energies agreed within 0.13 meV per atom in nine of ten, but about one magnetic run in fifty ended in another state."}, "notes": ["The moments are spins alone, and a site's is that within a sphere whose radius is about 0.4 of its atom's shortest bond.", "A label such as Cu1 counts that element's sites, in the structure's order.", "Without a U, r²SCAN can turn an insulating oxide or halide with moments into a metal.", "r²SCAN can give a metal moments that are too large, or that the real one lacks, and can choose the wrong order."], "caution": "Some of these results are doubtful; see the notes after them.", "values": {"magnetic_order": "ferromagnetic", "kind_of_order_is_decided_in_this_method": true, "net_moment_μB_per_formula_unit": 3.0, "magnetisation_T": 0.21, "site_moments_μB": {"Cu1": 0.64, "Cu2": 0.48, "Cu3": 0.45, "F1": 0.07, "F2": 0.07, "F3": 0.06}, "spin_polarisation_at_fermi_level_percent": -100, "whole_band_gap_of_the_insulating_spin_eV": 2.32, "list_of_orders": [{"order": "parallel spins", "energy_meV_per_magnetic_atom": 0}, {"order": "spins opposed in none of the Cu1–Cu3 pairs at 2.96 Å, none of the Cu2–Cu2 pairs at 3.02 Å, half of the Cu2–Cu3 pairs at 3.20 Å, none of the Cu1–Cu3 pairs at 3.65 Å and half of the Cu1–Cu2 pairs at 3.95 Å", "energy_meV_per_magnetic_atom": 7.7}, {"order": "spins opposed in all of the Cu1–Cu3 pairs at 2.96 Å, none of the Cu2–Cu2 pairs at 3.02 Å, all of the Cu2–Cu3 pairs at 3.20 Å, none of the Cu1–Cu3 pairs at 3.65 Å and all of the Cu1–Cu2 pairs at 3.95 Å", "energy_meV_per_magnetic_atom": 8.5}]}, "structure": {"cell": {"a": 9.729, "b": 6.22, "c": 7.298, "beta": 130.4}, "sites": [["Cu", "2a", 0, 0, 0], ["Cu", "4h", 0, 0.2427, 0.5], ["Cu", "4i", 0.3086, 0, 0.0084], ["F", "4i", 0.1801, 0, 0.6611], ["F", "4i", 0.3388, 0, 0.3119], ["F", "8j", 0.0569, 0.2165, 0.8691]], "relaxed_in": "r²SCAN", "starting_structure": "a calculated one from the Alexandria database"}, "ground_state": {"method": "r²SCAN", "program": "dft", "energy_above_hull_meV_per_atom": 122}, "notes_on_the_results": {"notes": ["By their coarse meshes of k-points, the list's energies can be several meV off.", "The polarisation is averaged over about 0.1 eV, and is negative since it favours the minority spin.", "Started from a learned potential's guess instead, DFT relaxes the crystal into another form, with space group C2/m and 11.73 Å³ per atom, which is 29 meV per atom lower, and which the energy above the hull doesn't count. That form is ferromagnetic, with moments of up to 0.57 μB within atomic spheres.", "This is the lowest state found from 23 collinear starts. The list's distances and energies, per Cu, are from rougher runs with fewer k-points, on the structure relaxed from parallel spins. With the two compared states relaxed and with the full k-points, the best other state lies 6.8 meV per Cu higher. The list leaves out further states, from +12.7 up.", "It is a half-metal, with its gap in the majority spin."]}}